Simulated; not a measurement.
{"material": "amorphous Si₅₀Sr₂₈Al₂₂ oxynitride with 23% N", "family": "silicate glasses and oxynitrides", "design": {"base": "Si", "second": "Al", "second_percent": 22, "third": "Sr", "third_percent": 28, "fourth": null, "fourth_percent": 0, "nitrogen": 23}, "nominal_atomic_percent": {"Al": 9.0, "N": 13.59, "O": 45.49, "Si": 20.46, "Sr": 11.46}, "method": "One cell of this glass, which learned potentials quenched from the melt and DFT then relaxed. One cell's values scatter about the glass's. Springs kept the hot anions from pairing. So fast a quench leaves more disorder than a real glass has, and the composition may really crystallise or unmix. VASP then calculated the cells in r²SCAN+rVV10 at one k-point, without spin. A cell counts as relaxed if no force is over 0.15 eV/Å. A learned potential proposes how the ions follow a strain or a field, and directions in which it slides are pinned. That can leave one cell's modulus a fifth too high. The moduli are Voigt's averages, an upper bound. Neighbours are counted within 1.32 times the cation's usual distance to its three nearest anions, and their means are over the cations. The mean bond length averages each kind of bond's median. The formation energy is from the elements' crystals and molecules, whose runs had their own cutoff and k-meshes, with no correction. The electrons' responses are plain r²SCAN's. The spectrum is of independent electrons on a finer mesh, with the empty bands raised by HSE06's shift. Tauc's line is fitted where α is 30,000 to 200,000 per cm, and no gap is given where it ends well below the cells' lowest transitions. The index is at 633 nm, from ε∞ in a finite field, with that spectrum's dispersion.", "check_against_measurements": {"summary": "Against measurements on dense films and bulk glasses of oxides and oxynitrides, this method's mean error, and its root-mean-square error in a change, were: density 1% low and 5% (45 cases); Young's modulus 18% low and 21% (29 cases); index 1% high and 3% (34 cases); dielectric constant κ 3% low and 37% (76 cases); Tauc gap 13% low and 23% (31 cases, and 1 with no value). Over amorphous materials of all sorts, they were 1% high and 2% for 50 bond lengths, and 1% high and 13% for 53 coordination numbers. No formation energy or thermal conductivity was compared.", "properties": {"density": {"bar": "met", "least_change_taken_as_resolved": "12%"}, "Young's modulus": {"bar": "missed, with an error in a change of 21% (23% among films), against a bar of 11% and 64% for predicting no change", "least_change_taken_as_resolved": "26%"}, "refractive index": {"bar": "missed, with an error in a change of 4.1% among films, against a bar of 3.5% and 19% for predicting no change", "least_change_taken_as_resolved": "7%"}, "dielectric constant κ": {"bar": "missed, with an error in a change of 37% (45% among films), against a bar of 15% and 90% for predicting no change", "least_change_taken_as_resolved": "45%"}, "Tauc gap": {"bar": "missed, with an error in a change of 23%, against a bar of 9% and 39% for predicting no change", "least_change_taken_as_resolved": "26%"}, "mean bond length": {"bar": "missed, with an error in a change of 2.7% among films, against a bar of 2% and 22% for predicting no change", "least_change_taken_as_resolved": "4%"}, "mean coordination number": {"bar": "missed, with an error in a change of 13% (15% among films), against a bar of 10% and 69% for predicting no change", "least_change_taken_as_resolved": "17%"}}}, "atoms_in_the_cell": {"Al": 8, "N": 14, "O": 45, "Si": 21, "Sr": 12}, "density_g_per_cm3": 3.235, "youngs_modulus_gpa": 86.505, "mean_coordination": 4.805, "mean_bond_length_angstrom": 2.08, "formation_energy_ev_per_atom": -2.701, "static_dielectric_constant": 8.405, "refractive_index": 1.688, "tauc_gap_ev": 4.99, "bulk_modulus_gpa": 64.066, "shear_modulus_gpa": 33.925, "electronic_dielectric_constant": 2.79, "hse06_gap_between_levels_at_gamma_ev": 4.071, "failures": [], "structure_from_the_learned_potential": {"cubic_cell_side_angstrom": 11.306, "positions_angstrom": {"Al": [[3.075, 2.157, 8.654], [0.888, 1.321, 1.845], [11.232, 8.16, 0.966], [2.727, 8.882, 5.97], [4.475, 10.555, 1.058], [7.146, 2.048, 1.682], [0.067, 4.929, 0.873], [8.588, 9.635, 8.126]], "N": [[3.174, 7.054, 5.895], [5.215, 10.574, 2.737], [8.579, 3.22, 1.217], [6.188, 10.066, 0.334], [2.258, 4.498, 6.628], [7.707, 0.463, 2.282], [7.361, 7.474, 0.293], [6.364, 4.837, 3.867], [2.943, 9.579, 1.231], [0.42, 6.675, 6.723], [2.923, 9.466, 4.115], [10.791, 3.78, 10.804], [5.023, 4.891, 6.913], [4.174, 9.373, 7.374]], "O": [[8.727, 3.358, 3.75], [3.643, 3.303, 0.306], [8.199, 4.587, 10.155], [0.896, 8.403, 2.447], [10.344, 8.629, 5.161], [7.496, 3.013, 5.804], [9.451, 11.07, 8.613], [6.208, 2.599, 0.273], [10.682, 1.868, 2.623], [1.029, 11.055, 2.644], [7.028, 9.804, 7.245], [3.03, 9.156, 9.769], [3.833, 2.386, 7.1], [1.155, 9.278, 6.735], [0.779, 8.992, 10.968], [2.147, 2.448, 2.432], [4.141, 3.308, 4.809], [4.008, 4.454, 2.524], [10.952, 6.533, 0.366], [5.794, 2.479, 2.874], [4.966, 7.81, 3.217], [10.378, 2.571, 5.763], [10.704, 4.467, 2.433], [9.658, 8.801, 1.246], [4.722, 2.36, 9.491], [8.015, 9.006, 9.643], [5.575, 9.575, 5.095], [4.244, 0.741, 0.184], [9.991, 8.579, 7.785], [8.666, 2.064, 7.687], [8.542, 0.609, 5.389], [8.524, 6.679, 2.55], [5.833, 7.44, 6.671], [7.571, 9.101, 2.62], [1.77, 4.789, 1.217], [5.525, 8.53, 9.609], [11.069, 1.66, 9.041], [0.861, 1.461, 0.111], [3.901, 6.844, 8.461], [1.386, 5.612, 4.34], [8.756, 1.955, 10.179], [8.474, 5.5, 5.38], [2.628, 7.069, 0.015], [2.712, 0.515, 8.824], [1.839, 3.15, 9.485]], "Si": [[7.725, 4.272, 4.707], [8.922, 2.032, 6.02], [6.772, 8.772, 10.694], [9.069, 3.418, 10.897], [0.527, 2.521, 10.241], [5.699, 9.089, 6.656], [1.764, 5.978, 5.908], [6.791, 10.435, 1.96], [9.478, 1.332, 8.873], [11.108, 8.254, 6.548], [4.616, 9.297, 3.694], [4.464, 6.453, 6.863], [4.118, 8.409, 8.816], [9.706, 3.183, 2.483], [5.115, 3.785, 3.587], [4.724, 2.228, 11.121], [1.946, 9.694, 2.67], [8.301, 7.969, 1.621], [3.803, 3.846, 6.383], [2.837, 3.678, 1.639], [2.379, 8.627, 11.222]], "Sr": [[4.939, 11.183, 9.161], [6.253, 0.806, 4.603], [1.828, 5.586, 9.106], [0.815, 10.526, 8.915], [6.989, 7.223, 4.427], [2.882, 6.724, 2.681], [6.709, 3.66, 8.25], [1.074, 3.15, 4.742], [9.262, 6.853, 9.853], [10.395, 6.357, 4.204], [6.849, 5.215, 1.225], [9.756, 10.735, 3.583]]}}, "structure_relaxed_by_dft": {"cubic_cell_side_angstrom": 11.248, "positions_angstrom": {"Al": [[3.063, 2.162, 8.568], [0.867, 1.34, 1.837], [11.155, 8.138, 0.947], [2.699, 8.82, 5.925], [4.45, 10.532, 1.037], [7.135, 2.027, 1.644], [0.091, 4.954, 0.805], [8.532, 9.598, 8.079]], "N": [[3.146, 6.988, 5.839], [5.185, 10.553, 2.72], [8.544, 3.234, 1.253], [6.16, 10.033, 0.328], [2.266, 4.424, 6.632], [7.698, 0.465, 2.303], [7.336, 7.436, 0.301], [6.341, 4.83, 3.871], [2.93, 9.55, 1.228], [0.42, 6.602, 6.755], [2.906, 9.424, 4.092], [10.737, 3.778, 10.724], [5.022, 4.858, 6.846], [4.114, 9.317, 7.322]], "O": [[8.852, 3.62, 3.82], [3.709, 3.34, 0.296], [8.136, 4.557, 10.106], [0.893, 8.367, 2.421], [10.245, 8.473, 5.11], [7.458, 2.899, 5.707], [9.407, 11.01, 8.579], [6.24, 2.536, 0.202], [10.644, 1.924, 2.66], [1.011, 11.025, 2.647], [6.948, 9.798, 7.239], [3.0, 9.146, 9.707], [3.873, 2.317, 7.022], [1.115, 9.213, 6.659], [0.766, 8.98, 10.91], [2.155, 2.458, 2.384], [4.125, 3.258, 4.755], [3.99, 4.478, 2.517], [10.879, 6.538, 0.27], [5.784, 2.494, 2.804], [4.942, 7.77, 3.186], [10.347, 2.423, 5.759], [10.712, 4.512, 2.36], [9.607, 8.789, 1.307], [4.705, 2.375, 9.397], [7.969, 8.946, 9.58], [5.552, 9.528, 5.061], [4.204, 0.753, 0.136], [9.913, 8.524, 7.729], [8.583, 2.035, 7.661], [8.472, 0.495, 5.394], [8.48, 6.633, 2.577], [5.803, 7.413, 6.656], [7.504, 9.049, 2.628], [1.794, 4.8, 1.124], [5.481, 8.468, 9.568], [11.024, 1.676, 8.954], [0.831, 1.44, 0.1], [3.849, 6.798, 8.407], [1.342, 5.507, 4.362], [8.739, 1.928, 10.17], [8.297, 5.479, 5.609], [2.637, 7.052, 11.231], [2.69, 0.52, 8.73], [1.858, 3.142, 9.452]], "Si": [[7.664, 4.277, 4.766], [8.87, 1.924, 6.002], [6.737, 8.729, 10.644], [9.026, 3.41, 10.864], [0.528, 2.518, 10.175], [5.643, 9.058, 6.625], [1.749, 5.896, 5.919], [6.763, 10.397, 1.948], [9.434, 1.328, 8.842], [11.028, 8.167, 6.51], [4.592, 9.265, 3.654], [4.436, 6.407, 6.819], [4.078, 8.362, 8.773], [9.694, 3.256, 2.496], [5.104, 3.78, 3.554], [4.734, 2.226, 11.024], [1.931, 9.663, 2.653], [8.259, 7.922, 1.637], [3.816, 3.794, 6.336], [2.846, 3.696, 1.6], [2.364, 8.612, 11.162]], "Sr": [[4.924, 11.138, 9.062], [6.192, 0.811, 4.572], [1.801, 5.582, 9.147], [0.8, 10.476, 8.848], [6.954, 7.219, 4.435], [2.832, 6.695, 2.761], [6.688, 3.642, 8.199], [1.12, 3.026, 4.759], [9.199, 6.775, 9.69], [10.261, 6.15, 4.278], [6.775, 5.21, 1.218], [9.697, 10.595, 3.559]]}}, "run_times": ["melt and quench on the learned potential PET-MAD-S 1.6 (with VASP's single points, to correct its pressure), 6 runs (98 to 100 atoms): 6,615 to 7,446 s each on 4 vCPUs (AMD EPYC).", "r²SCAN+rVV10 relaxation in VASP, 6 runs (98 to 100 atoms): 371 to 1,122 s each on 16 vCPUs (AMD EPYC, Intel Xeon).", "r²SCAN response to a field in VASP, 4 runs (98 to 100 atoms): 1,337 to 1,668 s each on 16 vCPUs (AMD EPYC).", "r²SCAN+rVV10 force constants in VASP, 4 runs (98 to 100 atoms): 416 to 1,043 s each on 16 vCPUs (AMD EPYC, Intel Xeon).", "r²SCAN+rVV10 elastic constants in VASP, 6 runs (98 to 100 atoms): 878 to 1,332 s each on 16 vCPUs (AMD EPYC, Intel Xeon).", "HSE06 levels in VASP, 4 runs (98 to 100 atoms): 133 to 202 s each on 16 vCPUs (AMD EPYC, Intel Xeon).", "r²SCAN optical spectrum in VASP, 4 runs (98 to 100 atoms): 467 to 798 s each on 16 vCPUs (AMD EPYC)."]}